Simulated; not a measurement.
{"formula": "Ti4Au2Zn5", "space_group": "P2/m", "property": "plasma frequency and Fermi velocity", "method": {"name": "r²SCAN", "program": "The DFT code and BoltzTraP2 26.3.1", "known_error": "In our tests on 28 metals, its plasma frequencies missed the measured ones by 13% in the median and were mostly too high, most of all in the magnets Fe and FeSn, at 1.7 and 2.6 times the measured."}, "notes": ["BoltzTraP2 interpolated the bands from 2292 irreducible k-points. The sums over the Fermi surface are at 300 K, without spin–orbit coupling. The plasma frequency is Drude's, unscreened. All electrons are taken to have one mean free path λ, which isn't calculated. Correlations that make electrons heavier are left out.", "These are the figures of the magnetic order that is given, and can change much with that order.", "The remaining notes are on the crystal's structure and ground state.", "r²SCAN can give a metal moments that are too large, or that the real one lacks, and can choose the wrong order."], "values": {"plasma_frequency_eV": 3.1, "rms_fermi_velocity_1e5_m_per_s": 3.18, "resistivity_times_mean_free_path_1e-16_ohm_m2": 17.7, "lowest_plasma_frequency_eV": 1.97, "highest_plasma_frequency_eV": 4.19, "resistivity_times_mean_free_path_along_best_axis_1e-16_ohm_m2": 10.6, "resistivity_times_mean_free_path_along_worst_axis_1e-16_ohm_m2": 36.2, "spin_polarisation_of_current_percent": 3}, "structure": {"cell": {"a": 6.776, "b": 2.842, "c": 9.174, "beta": 93.96}, "sites": [["Ti", "2m", 0.2033, 0, 0.548], ["Ti", "2m", 0.3536, 0, 0.0986], ["Au", "2n", 0.4415, 0.5, 0.3542], ["Zn", "1b", 0, 0.5, 0], ["Zn", "2n", 0.0623, 0.5, 0.2848], ["Zn", "2n", 0.2879, 0.5, 0.8347]], "relaxed_in": "r²SCAN", "starting_structure": "a calculated one from the Alexandria database"}, "ground_state": {"method": "r²SCAN", "program": "dft", "energy_above_hull_meV_per_atom": 99, "magnetic_order": "ferrimagnetic"}, "notes_on_the_results": {"notes": ["The plasma frequency is 4.19 eV along b, 2.71 at 13° from c and 1.97 at 13° from the normal to the bc plane, with a root mean square of 3.10.", "The resistivity times λ is 10.6 × 10⁻¹⁶ Ω m² along b, 21.1 at 12° from c and 36.2 at 12° from the normal to the bc plane, with a harmonic mean of 17.7.", "The mean plasma frequency is 2.15 eV for the spin of the positive moments and 2.23 eV for the spin of the negative moments, which add in squares. In these sums the two spins have 0.33 and 0.25 states per eV and atom, with root-mean-square velocities of 2.95 and 3.46 × 10⁵ m/s. With one relaxation time, the current's spin polarisation is 3%, in favour of the spin of the negative moments.", "The remaining notes are on the crystal's structure and ground state.", "Its opposed Ti moments are equal, as in an antiferromagnet, and it counts as ferrimagnetic only because no symmetry relates their sites."]}, "run_times": {"this_property": ["r²SCAN single point with band energies, 9 runs (11 atoms, 540 k-points, spin-polarised): from 30 s (bands at 121 k-points) to 2.0 min (bands at 764 k-points) on 16 vCPUs, summing to 9.4 min.", "BoltzTraP2, band interpolation and Boltzmann transport, 4 runs (11 atoms, 15 bands): from 4 s (121 irreducible k-points) to 26 s (2,292 irreducible k-points) on 4 vCPUs (AMD EPYC), summing to 42 s.", "Together these used 2.5 vCPU-hours."]}}